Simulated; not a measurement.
{"formula": "InIrBr6", "space_group": "C2", "property": "Bader charges", "method": {"name": "r²SCAN+rVV10, with Bader's analysis of the density", "program": "our DFT code", "known_error": "In our tests on over 100 crystals, our DFT code's and VASP's mean charges of an element differed by 0.01 e in the median, and by about 0.3 e at most, in perchlorates, where our DFT code's match a calculation with all the electrons."}, "notes": ["A Bader charge is not an oxidation state: in a salt it's usually smaller, and in an alloy it also counts how the atoms share the space.", "Our own script averages the atoms' charges, and gives any maximum of the density on a bond between two like atoms of a non-metal or metalloid to those atoms.", "The values leave out spin–orbit coupling.", "The remaining notes are on the crystal's structure and ground state.", "In our tests on compounds of Rh, Ir, Pd, Pt or Au with oxygen or a halogen, the gap in r²SCAN+rVV10 was typically 30 to 50% narrower than HSE06's, which may itself be too wide."], "structure": {"cell": {"a": 6.59, "b": 11.373, "c": 6.475, "beta": 109.12}, "sites": [["In", "2a", 0, 0, 0], ["Ir", "2a", 0, 0.6664, 0], ["Br", "4c", 0.226, 0.8213, 0.2401], ["Br", "4c", 0.2324, 0.6651, 0.7648], ["Br", "4c", 0.2323, 0.5132, 0.2381]], "relaxed_in": "r²SCAN+rVV10", "starting_structure": "a calculated one from the Open Quantum Materials Database"}, "values": {"mean_charges_e": {"In": 1.47, "Ir": 0.7, "Br": -0.36}, "mean_basin_volumes_Å3": {"In": 15.4, "Ir": 16.2, "Br": 32.9}}, "ground_state": {"method": "r²SCAN+rVV10", "program": "our DFT code", "energy_above_hull_meV_per_atom": 0, "magnetic_order": "none"}, "run_times": {"this_property": ["Our DFT code, r²SCAN+rVV10 single point with Bader charges (8 atoms, 192 k-points): 29 s on 4 vCPUs (AMD EPYC)."]}}